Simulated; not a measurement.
{"formula": "Ba3BiN", "space_group": "P6_3/mmc", "property": "shifts of the vibrations at Γ with pressure", "method": {"name": "harmonic modes at Γ, from force constants by displacements in r²SCAN+rVV10, in cells with 2% less and more volume, with the shape and atoms relaxed", "program": "The DFT code, with our own scripts for the modes and their slopes", "known_error": "In our tests on 14 insulators without moments, half of 62 measured slopes, all under 10 cm⁻¹ per GPa, were met within 0.4, and nine in ten within 1.1."}, "notes": ["A Grüneisen parameter is −d ln ν/d ln V, and a slope is that times the frequency over the bulk modulus, both at zero pressure and 0 K.", "Under 50 cm⁻¹ neither a Grüneisen parameter nor a slope counts as a value, since a small error in the forces can change them much.", "In our tests, two codes' Grüneisen parameters differed by up to 0.15 for lines above 170 cm⁻¹, and mostly by up to 0.4 for those from 90 to 150, and none under 90 was compared. For a line near 90 cm⁻¹ that pressure softens fast, they were −5.9 and −4.4.", "Polar modes are taken at their transverse frequencies.", "The vibrations are calculated without spin–orbit coupling, which can shift them with such heavy atoms.", "The remaining notes are on the crystal's structure and ground state.", "Without spin–orbit coupling, the gap in r²SCAN+rVV10 of a compound of Pb, Bi or Po can be far wider than the real one, as it is in PbTe and Bi₂Te₃.", "With spin–orbit coupling a gap in r²SCAN+rVV10 is usually too narrow, so it needn't be nearer the real one than the gap without."], "caution": "The crystal's structure or ground state is in some doubt; see the notes after the results.", "structure": {"cell": {"a": 7.616, "c": 6.668}, "sites": [["Ba", "6h", 0.8413, 0.6826, 0.25], ["Bi", "2c", "1/3", "2/3", 0.25], ["N", "2a", 0, 0, 0]], "relaxed_in": "r²SCAN+rVV10", "starting_structure": "a calculated one from the Materials Project"}, "values": {"highest_mode_slope_cm-1_per_GPa": 8.5, "highest_mode_gruneisen_parameter": 0.55, "least_gruneisen_parameter_of_modes_from_50_cm-1": 0.4, "modes": [{"frequency_cm-1": 35, "symmetry": "A2g", "allowed_in": "neither Raman nor infrared", "gruneisen_parameter": null, "slope_cm-1_per_GPa": null, "kinetic_energy_and_motion": "Ba 100%"}, {"frequency_cm-1": 48, "symmetry": "A2u", "allowed_in": "infrared", "gruneisen_parameter": null, "slope_cm-1_per_GPa": null, "kinetic_energy_and_motion": "Bi 67%, Ba 33%"}, {"frequency_cm-1": 49, "symmetry": "E2g", "allowed_in": "Raman", "gruneisen_parameter": null, "slope_cm-1_per_GPa": null, "kinetic_energy_and_motion": "Bi 64%, Ba 36%"}, {"frequency_cm-1": 50, "symmetry": "E1g", "allowed_in": "Raman", "gruneisen_parameter": null, "slope_cm-1_per_GPa": null, "kinetic_energy_and_motion": "Ba 100%"}, {"frequency_cm-1": 50, "symmetry": "B1g", "allowed_in": "neither Raman nor infrared", "gruneisen_parameter": null, "slope_cm-1_per_GPa": null, "kinetic_energy_and_motion": "Bi 100%"}, {"frequency_cm-1": 53, "symmetry": "B1u", "allowed_in": "neither Raman nor infrared", "gruneisen_parameter": 1.3, "slope_cm-1_per_GPa": 2.4, "kinetic_energy_and_motion": "Ba 100%"}, {"frequency_cm-1": 61, "symmetry": "E1u", "allowed_in": "infrared", "gruneisen_parameter": 2.0, "slope_cm-1_per_GPa": 4.3, "kinetic_energy_and_motion": "Bi 64%, Ba 36%"}, {"frequency_cm-1": 74, "symmetry": "E2g", "allowed_in": "Raman", "gruneisen_parameter": 1.6, "slope_cm-1_per_GPa": 3.9, "kinetic_energy_and_motion": "Ba 64%, Bi 36%"}, {"frequency_cm-1": 84, "symmetry": "E2u", "allowed_in": "neither Raman nor infrared", "gruneisen_parameter": 0.8, "slope_cm-1_per_GPa": 2.2, "kinetic_energy_and_motion": "Ba 100%"}, {"frequency_cm-1": 97, "symmetry": "E1u", "allowed_in": "infrared", "gruneisen_parameter": 0.9, "slope_cm-1_per_GPa": 3.1, "kinetic_energy_and_motion": "Ba 97%"}, {"frequency_cm-1": 103, "symmetry": "E2g", "allowed_in": "Raman", "gruneisen_parameter": 1.0, "slope_cm-1_per_GPa": 3.4, "kinetic_energy_and_motion": "Ba 99%"}, {"frequency_cm-1": 125, "symmetry": "B2u", "allowed_in": "neither Raman nor infrared", "gruneisen_parameter": 0.4, "slope_cm-1_per_GPa": 1.9, "kinetic_energy_and_motion": "Ba 100%"}, {"frequency_cm-1": 127, "symmetry": "B1g", "allowed_in": "neither Raman nor infrared", "gruneisen_parameter": 0.6, "slope_cm-1_per_GPa": 2.6, "kinetic_energy_and_motion": "Ba 100%"}, {"frequency_cm-1": 153, "symmetry": "A1g", "allowed_in": "Raman", "gruneisen_parameter": 0.6, "slope_cm-1_per_GPa": 3.3, "kinetic_energy_and_motion": "Ba 100%"}, {"frequency_cm-1": 196, "symmetry": "A2u", "allowed_in": "infrared", "gruneisen_parameter": 0.73, "slope_cm-1_per_GPa": 5.0, "kinetic_energy_and_motion": "N 98%; stretches Ba–N"}, {"frequency_cm-1": 216, "symmetry": "E2u", "allowed_in": "neither Raman nor infrared", "gruneisen_parameter": 0.62, "slope_cm-1_per_GPa": 4.6, "kinetic_energy_and_motion": "N 100%; stretches Ba–N"}, {"frequency_cm-1": 329, "symmetry": "E1u", "allowed_in": "infrared", "gruneisen_parameter": 0.42, "slope_cm-1_per_GPa": 4.8, "kinetic_energy_and_motion": "N 97%; stretches Ba–N"}, {"frequency_cm-1": 447, "symmetry": "B2u", "allowed_in": "neither Raman nor infrared", "gruneisen_parameter": 0.55, "slope_cm-1_per_GPa": 8.5, "kinetic_energy_and_motion": "N 100%; stretches Ba–N"}], "bulk_modulus_GPa": 29, "percent_change_of_axes_for_1_percent_of_volume": {"a": 0.36, "c": 0.28}}, "ground_state": {"method": "r²SCAN+rVV10", "program": "dft", "energy_above_hull_meV_per_atom": 0, "magnetic_order": "none"}, "notes_on_the_results": {"notes": ["A separate calculation of its harmonic spectrum, by frozen waves, found no imaginary mode at its own wavevectors.", "The remaining notes are on the crystal's structure and ground state.", "Learned potentials relaxed some other structures of this formula and put them higher, and DFT didn't calculate them, so one may still be lower."]}, "run_times": {"this_property": ["r²SCAN+rVV10 relaxation in a fixed cell, 5 runs (10 atoms, 150 k-points): from 7 s (1 step) to 24 s (2 steps) on 16 vCPUs, summing to 60 s.", "r²SCAN+rVV10 finite-difference Γ-point phonons with their ground state, 4 runs (10 atoms): from 46 s (80 k-points) to 2.6 min (392 k-points) on 16 vCPUs (AMD EPYC), summing to 7.2 min.", "Together these used 2.2 vCPU-hours."]}}